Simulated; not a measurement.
{"formula": "Y2Pd3Ge2", "space_group": "C2/m", "property": "plasma frequency and Fermi velocity", "method": {"name": "r²SCAN", "program": "The DFT code and BoltzTraP2 26.3.1", "known_error": "In our tests on 28 metals, its plasma frequencies missed the measured ones by 13% in the median and were mostly too high, most of all in the magnets Fe and FeSn, at 1.7 and 2.6 times the measured."}, "notes": ["BoltzTraP2 interpolated the bands from 1171 irreducible k-points. The sums over the Fermi surface are at 300 K, without spin–orbit coupling. The plasma frequency is Drude's, unscreened. All electrons are taken to have one mean free path λ, which isn't calculated. Correlations that make electrons heavier are left out."], "values": {"plasma_frequency_eV": 3.49, "rms_fermi_velocity_1e5_m_per_s": 4.37, "resistivity_times_mean_free_path_1e-16_ohm_m2": 18.4, "lowest_plasma_frequency_eV": 2.26, "highest_plasma_frequency_eV": 4.69, "resistivity_times_mean_free_path_along_best_axis_1e-16_ohm_m2": 10.5, "resistivity_times_mean_free_path_along_worst_axis_1e-16_ohm_m2": 39.0}, "structure": {"cell": {"a": 10.266, "b": 3.979, "c": 6.972, "beta": 113.12}, "sites": [["Y", "4i", 0.3707, 0, 0.2369], ["Pd", "2a", 0, 0, 0], ["Pd", "4i", 0.1233, 0, 0.4349], ["Ge", "4i", 0.3445, 0, 0.7833]], "relaxed_in": "r²SCAN", "starting_structure": "a calculated one from the Alexandria database"}, "ground_state": {"method": "r²SCAN", "program": "dft", "energy_above_hull_meV_per_atom": 67, "magnetic_order": "none"}, "notes_on_the_results": {"notes": ["The plasma frequency is 4.69 eV along b, 3.08 at 19° from the normal to the bc plane and 2.26 at 19° from c, with a root mean square of 3.49. On their own k-mesh, these sums have 0.46 states per eV and atom at the Fermi level.", "The resistivity times λ is 10.5 × 10⁻¹⁶ Ω m² along b, 23.6 at 17° from the normal to the bc plane and 39.0 at 17° from c, with a harmonic mean of 18.4."]}, "run_times": {"this_property": ["r²SCAN single point with band energies, 5 runs (7 atoms, 392 k-points): from 9 s (bands at 164 k-points) to 44 s (bands at 1,171 k-points) on 16 vCPUs, summing to 83 s.", "BoltzTraP2, band interpolation and Boltzmann transport, 3 runs (7 atoms, 5 bands): from 3 s (164 irreducible k-points) to 7 s (1,171 irreducible k-points) on 4 vCPUs (AMD EPYC), summing to 13 s.", "Together these used 23 vCPU-minutes."]}}